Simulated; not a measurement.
{"step": "TiCl4* → TiCl3* + Cl*", "covered_by": "CH3*, 12 in the cell, or 8.8 a nm²", "face": "C54-TiSi₂(111)", "about": "Part of a network of reactions for the thermal atomic layer deposition of TiSi2 on itself. The slab was cut from the crystal at rev-vdW-DF2's lattice (a = 4.805, b = 8.267, c = 8.541 Å), and is 6.9 Å thick, with its lowest 42% of atoms held and Si outermost. In rev-vdW-DF2 it had the lowest surface energy of 26 endings of 9 low-index faces that aren't polar, each in its smallest cell, at chemical potentials midway between those of the film's equilibria with its two neighbouring solids. In rev-vdW-DF2's tests of this slab with Cl, CO and an adatom, a finer k-mesh than the energies' moved an energy of adsorption by up to 0.01 eV (1.1%), a wider cell (where the site was the same) by 0.006 eV (0.5%), and more held layers by 0.04 eV (3.5%), where the percentages are of those energies' mean size. The film is taken to be this form of the crystal, though it may grow in another, or be amorphous.", "method": "Plane-wave PAW DFT in our DFT code. rev-vdW-DF2 made the structures and vibrations, from starts that learned potentials proposed, and r²SCAN+rVV10, optB88-vdW and RPBE are single points on those structures. optB88-vdW is close kin to rev-vdW-DF2, so their agreement shows little. RPBE has no dispersion, so it binds large fragments too weakly, to the slab and to each other. A star marks what is adsorbed. Energies are electronic, with no zero-point energy unless they say so. PET-MAD ran with D3 dispersion. The slab is Ti24Si48, with its lowest 30 atoms held, in a cell of 1.36 nm² by 27.5 Å, with a dipole correction. Its k-mesh is 2×2 shifted for structures and 3×3 for energies, which are extrapolated from a Gaussian smearing of 0.2 eV. Each energy had a search for lower electronic states. rev-vdW-DF2's also tested for a magnet, and the other methods have spin only where it found one. In a bond or a structure the slab's atoms are marked (s) and the layer's (l), and z is from the slab's highest atom under the layer alone. Atoms count as bonded within 1.22 times the sum of their covalent radii plus 0.1 Å, and hollows of different stacking aren't told apart. Wavenumbers are with the slab held still, so by the reduced mass the stretch of a bond to one of its atoms is too low, by up to about half where that atom is much the lighter. The layer is held still too, so the stretch of a heavy atom's bond to one of its light atoms can be several times too low. The layer's copies are spectators, and whatever the equation names is added to them. Every structure has that same count, which stay whole on the slab but are arranged anew, and its energy is taken against the layer alone, as its own search arranged it, which needn't be the lowest way. What is added can squeeze the spectators into the rest of a small cell, which can cost more than on a wide face at this coverage. Only a metal atom that is added, bare or in a complex, may bond to spectators, and not if one of its ligands is their like. Any other bond to one counts as another species, and so as another step. Whether such a layer would form, or last at a process's temperature, isn't tested here. Each reactant and product is at its lowest found, in a cell of its own with the whole layer. But TiCl4* was sought by landing the free molecule, so a lower form may lie behind a barrier. A path may pass through such a form, and the values still count from the given one.", "the_layer_alone_in_rev-vdW-DF2": {"copies_by_their_bonds": {"C to 1 Si": 8, "C to 1 Si and 1 Ti; H to 1 Ti": 4}, "it_rebuilds_the_face": "It moves atoms of the slab by up to about 1.4 Å."}, "search": "The learned potential PET-MAD began 18 scans and 40 guesses with the bonds half made, tried tops in 112 further arrangements of the spectators, and refined the lowest. DFT tried 2 of its lowest paths, and a lower one may exist. Moves between sites, of the spectators too, are taken to be faster than the step.", "known_errors": ["Against 15 barriers of small molecules on Ru, Rh, Ir and NiAl, derived from measurements (three are those of functionals that match molecular beams, one of them RPBE), the mean absolute error was 0.41 eV (46% of the mean size) in rev-vdW-DF2, 0.50 (55%) in r²SCAN+rVV10, 0.35 (39%) in optB88-vdW and 0.16 (18%) in RPBE. On average rev-vdW-DF2 put the 7 from the gas 0.56 eV (77%) too low, the 5 splittings on the surface 0.29 eV (31%) too low and the 3 recombinations 0.28 eV (22%) too high. In rev-vdW-DF2, 29 differences between them of over 0.2 eV (0.87 on average) were 58% off, and 86% had the right sign. So rev-vdW-DF2 missed our pass mark (0.2 eV and 25%, with differences under 50% off and 85% right in sign). RPBE met it. Trends between faces are barely tested. No measured case had a halogen, a precursor or a large ligand, or was on Mo or a silicide.", "In all 26 whole reactions that were checked against tabulated enthalpies (of metal halides, carbonyls and RuO₄), all four methods put the way from the gaseous precursor to the film too far uphill, by a mean 1.6 to 1.9 eV a molecule (47% to 57% of the mean size). Their spread doesn't show this error, and how it's shared among the steps is unknown.", "That check is of clean faces. Among spectators only two values were checked, water's binding among O on Ru and CO's barrier to burning among O on Rh (with 0.44 of a layer, against the measured 0.5), and the mean absolute error was 0.18 eV (20% of the mean size) in rev-vdW-DF2, 0.33 (37%) in r²SCAN+rVV10, 0.18 (21%) in optB88-vdW and 0.27 (30%) in RPBE. These are too few for a pass.", "A lower arrangement may exist. A fragment that is no step's reactant has seldom had such a start.", "Of 161 random states and tops on covered faces, a search twice as long from another seed found one lower by over 0.1 eV for 29 (18%), by 1.12 eV at most, and only a higher one for 25. It found one for 1 of the 2 that had none.", "In 14 random cases with no spin in the narrower cells, VASP's r²SCAN+rVV10 gave the saddles' heights over their two ends within 0.008 eV of this program's on average (1.0% of their mean size), and 0.04 eV at worst."], "outcome": "The top is a saddle that was converged on DFT's forces, with a negative curvature along its mode. DFT relaxations from its two sides gave the structures before and after it. Those could stop at 0.05 eV/Å, so either may be a shelf and no true minimum.", "top_above_the_reactants_eV": {"covered": {"rev-vdW-DF2": 1.65, "r²SCAN+rVV10": 1.45, "optB88-vdW": 1.65, "RPBE": 2.52, "range": "1.07 eV, 59% of their mean size (0.20 eV without RPBE)"}, "clean": {"rev-vdW-DF2": 0.25, "r²SCAN+rVV10": 0.24, "optB88-vdW": 0.21, "RPBE": -0.05}}, "top_above_the_free_molecule_eV": {"covered": {"rev-vdW-DF2": 1.13, "r²SCAN+rVV10": 0.87, "optB88-vdW": 0.97, "RPBE": 2.58, "range": "1.71 eV, 123% of their mean size (0.26 eV without RPBE)", "signs": "agree"}, "clean": {"rev-vdW-DF2": -0.52, "r²SCAN+rVV10": -0.52, "optB88-vdW": -0.58, "RPBE": 0.63}}, "rise_of_the_top_from_the_clean_face_eV": {"rev-vdW-DF2": 1.65, "r²SCAN+rVV10": 1.39, "optB88-vdW": 1.55, "RPBE": 1.95, "range": "0.56 eV, 34% of their mean size (0.26 eV without RPBE)", "signs": "agree"}, "rates": {"about": "By transition-state theory, at kT/h over the highest in free energy of the top and the two sides, with no tunnelling, diffusion or count of equivalent paths. Where two fragments meet, a constant is per site, and is to be multiplied by both coverages. The adsorbate's atoms vibrate harmonically on a rigid slab, with imaginary modes and those under 50 cm⁻¹ raised to that, which understates the entropy of what is loosely bound. They leave out the layer's own vibrations and the entropy of its arrangements. The products apart have no energy here, so no rise to them is counted.", "°C": [200, 300, 400], "forward": {"rev-vdW-DF2_zero_point_change_to_the_top_eV": -0.02, "rev-vdW-DF2_prefactor_over_the_top_at_300_°C_per_s": "1.6e+12", "log10_rate_constant_per_s": {"rev-vdW-DF2": [-5.2, -2.2, 0.0], "r²SCAN+rVV10": [-3.0, -0.3, 1.5], "optB88-vdW": [-5.2, -2.1, 0.0], "RPBE": [-14.5, -9.8, -6.5], "range": [11.5, 9.5, 8.0], "range_without_RPBE": [2.2, 1.9, 1.5]}}, "from_the_gas": {"about": "Of an ideal gas that is trapped at every collision, and then either leaves or takes this step, on 15 sites a nm². It assumes a free way to where the path begins, which may be a ready hole in the layer, so the real chance may be orders of magnitude lower.", "collisions_per_site_and_s_at_10_Pa": [5900.0, 5300.0, 4900.0], "log10_chance_per_collision_if_the_way_in_is_free": {"rev-vdW-DF2": [-15.9, -13.6, -11.9], "r²SCAN+rVV10": [-13.0, -11.2, -9.9], "optB88-vdW": [-14.1, -12.1, -10.7], "RPBE": [-31.2, -26.3, -22.7], "range": [18.2, 15.1, 12.8], "range_without_RPBE": [2.9, 2.4, 2.0]}}}, "in_rev-vdW-DF2": {"apart": {"TiCl4*": "it lies clear of the slab"}, "along_the_path": {"before": {"eV_against_the_top_on_the_structures_mesh": -1.64, "parting_Ti1–Cl4_Å": 2.22, "bonded": "it lies clear of the slab"}, "top": {"eV_against_the_top_on_the_structures_mesh": 0.0, "parting_Ti1–Cl4_Å": 3.06, "bonded": "Cl to 1 Si and 1 Ti"}, "after": {"eV_against_the_top_on_the_structures_mesh": -0.16, "parting_Ti1–Cl4_Å": 4.36, "bonded": "Cl to 1 Si and 2 Ti"}}, "at_the_top": {"bonds_to_the_slab_Å": {"Cl4–Si(s)": [2.51], "Cl4–Ti(s)": [2.79]}, "own_bonds_Å": {"Ti1–Cl2": 2.23, "Ti1–Cl3": 2.23, "Ti1–Cl5": 2.21}, "bader_charge_e": -0.71, "bader_charges_e": {"Ti1": 1.68, "Cl2": -0.58, "Cl3": -0.58, "Cl4": -0.68, "Cl5": -0.55}, "work_function_eV": {"the_layer_alone": 3.79, "with_it": 4.65}, "moment_of_the_cell_μB": 1.05, "wavenumbers_cm-1": "108i 22 37 48 71 74 82 97 110 122 153 186 340 430 443", "to_the_nearest_spectators_Å": ["Ti1–H(l) 2.52", "Cl4–H(l) 2.60", "Ti1–H(l) 2.66"], "structure_Å": "Ti1 0.00 0.00 3.29; Cl2 1.63 1.51 3.50; Cl3 -2.04 0.64 3.94; Cl4 -0.05 0.56 0.28; Cl5 0.63 -1.89 4.25; Ti(s) -2.01 0.82 -1.69; Si(s) -0.06 -0.85 -1.79; H(l) -1.02 -1.42 1.47; H(l) 2.50 0.69 -0.21; H(l) 1.06 -1.40 1.29"}}, "notes": ["TiCl4* is bound differently on the clean face (Ti to 2 Si and 1 Ti; Cl to 1 Ti (×2)), so the two faces' values are of unlike states.", "The two faces' tops are bound in unlike ways, so their difference includes a change of path.", "Where a top lies below the reactants or the products, the barrier is only the rise to the higher of those."], "doubts": ["Some of these results are doubtful; see the notes after them."], "notes_on_the_results": {"doubts": ["TiCl4*, with the layer, moves an atom of the slab by about 1.43 Å, so it doesn't simply lie on the face as that was cut.", "In rev-vdW-DF2 1 of 5 starts of TiCl4* didn't stay as they were. The lowest of those moved an atom of the surface by 2.1 Å, 2.08 eV above the given state.", "The top, with the layer, moves an atom of the slab by about 1.66 Å, so it doesn't simply lie on the face as that was cut."]}, "run_times": ["a search for a fragment's layers with the learned potential PET-MAD (168 atoms): 6,295 s on 16 vCPUs (AMD EPYC).", "anneals by molecular dynamics, and relaxations with a learned potential, and not DFT (120 atoms): 109 s on one shared H100.", "relaxations with a learned potential, and not DFT (120 atoms): 1 s on one shared H100.", "rev-vdW-DF2 relaxation of a slab in our DFT code, 5 runs (120 atoms): 94 to 316 s each on 16 vCPUs (AMD EPYC, Intel Xeon).", "rev-vdW-DF2 single point on a slab in our DFT code, with a search for lower electronic states, 3 runs (120 atoms): 34 to 384 s each on 16 vCPUs (AMD EPYC, Intel Xeon).", "a search for a fragment's poses with the learned potential PET-MAD (77 atoms): 620 s on 16 vCPUs (AMD EPYC).", "a search for a step's saddles with the learned potential PET-MAD, 2 runs (77 to 125 atoms): 496 to 5,333 s each on 16 vCPUs (AMD EPYC, Intel Xeon).", "a search for a fragment's poses among spectators with the learned potential PET-MAD (125 atoms): 2,237 s on 16 vCPUs (AMD EPYC).", "rev-vdW-DF2 search for a saddle and its ends in our DFT code, with the learned potential PET-MAD choosing the steps (125 atoms): 1,486 s on 16 vCPUs (AMD EPYC).", "r²SCAN+rVV10 single point on a slab in our DFT code, with a search for lower electronic states (120 atoms): 161 s on 16 vCPUs (AMD EPYC).", "optB88-vdW single point on a slab in our DFT code, with a search for lower electronic states (120 atoms): 55 s on 16 vCPUs (AMD EPYC).", "RPBE single point on a slab in our DFT code, with a search for lower electronic states (120 atoms): 47 s on 16 vCPUs (AMD EPYC).", "rev-vdW-DF2 single point on a slab in our DFT code, with a search for lower electronic states (125 atoms): 388 s on 32 vCPUs (Intel Xeon).", "r²SCAN+rVV10 single point on a slab in our DFT code, with a search for lower electronic states (125 atoms): 202 s on 32 vCPUs (AMD EPYC).", "optB88-vdW single point on a slab in our DFT code, with a search for lower electronic states (125 atoms): 335 s on 32 vCPUs (Intel Xeon).", "RPBE single point on a slab in our DFT code, with a search for lower electronic states (125 atoms): 109 s on 32 vCPUs (AMD EPYC).", "rev-vdW-DF2 force constants of an adsorbate by finite differences in our DFT code (125 atoms): 1,137 s on 16 vCPUs (Intel Xeon)."]}